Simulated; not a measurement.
{"formula": "Tm2NiSn6", "space_group": "Cmmm", "property": "orbital make-up of the electronic states", "method": {"name": "r²SCAN, with Löwdin's projections of the states", "program": "our DFT code", "known_error": "In our tests on 61 crystals, our DFT code and VASP agreed within 0.05 eV on a centre and 1 point on a share nine times in ten, but another choice of orbitals often changes a share by 10 to 60% of itself, and typically moves a centre by 0.1 eV, or by 0.3 for an early metal's d and 0.7 for a metal's p."}, "notes": ["Our DFT code projects the states on free atoms' orbitals, made orthogonal by Löwdin's method, and our own script averages over energy, so counts and shares are approximate.", "A shell's centre is the mean energy of the middle 80% of its filled states, over all its element's atoms, and its marks are the means around their 10% and 90% points. Its count includes its share of the bonds, so a formally empty shell has one too.", "Energies are from the Fermi level, and states are counted down to −12 eV, or −17 for Tm 5d, Sn 5s and Sn 5p. A shell may have gaps between its marks, so its centre is a mean and needn't be a level. Weight in a distant band can pull a mark far out, and the centre too.", "Densities of states are of both spins, and are converged to about 5%, except beside narrow peaks and in dips. Those at the Fermi level are averaged over about 0.1 eV, so beside a steep edge they take in its tail.", "The rest of the states lies in shells that aren't named, such as most elements' outer s, or in no orbital, as between the atoms. Most metals' empty p shells aren't projected on, so their neighbours' counts and shares take in part of that weight.", "The d shell of Tm is wide enough to take in part of the neighbours' states, so its weight in the filled states and at the Fermi level can be too high.", "These states are calculated without spin–orbit coupling, which would split Sn 5p.", "The remaining notes are on the crystal's structure and ground state.", "Tm is calculated as trivalent, with its 4f electrons held in the core, so their moment and levels are left out. Its PAW file is pslibrary's, regenerated with an added f projector that was set by agreement with VASP.", "The ground state's values with spin–orbit coupling are our DFT code's without it, plus the changes that VASP finds in r²SCAN, since our DFT code can't add it with our PAW files that hold 4f electrons in the core."], "structure": {"cell": {"a": 4.307, "b": 22.588, "c": 4.363}, "sites": [["Tm", "4i", 0, 0.1765, 0], ["Ni", "2c", 0.5, 0, 0.5], ["Sn", "4i", 0, 0.4309, 0], ["Sn", "4j", 0, 0.0699, 0.5], ["Sn", "4j", 0, 0.2942, 0.5]], "relaxed_in": "r²SCAN", "starting_structure": "a calculated one from the Materials Project"}, "values": {"filled_shells": {"Tm 5d": {"electrons_per_atom": 2.3, "centre_eV": -2.39, "lower_mark_eV": -7.3, "upper_mark_eV": -0.5}, "Ni 3d": {"electrons_per_atom": 8.9, "centre_eV": -2.13, "lower_mark_eV": -3.4, "upper_mark_eV": -1.2}, "Sn 5s": {"electrons_per_atom": 1.4, "centre_eV": -7.46, "lower_mark_eV": -10.1, "upper_mark_eV": -2.9}, "Sn 5p": {"electrons_per_atom": 2.7, "centre_eV": -3.16, "lower_mark_eV": -7.7, "upper_mark_eV": -0.8}}, "states_at_the_fermi_level_per_eV_per_atom": 0.31, "mean_states_per_eV_per_atom_in_ranges_from_the_fermi_level": {"−1.5 to 0 eV": 0.54, "−0.3 to 0 eV": 0.35, "0 to 0.3 eV": 0.31, "0 to 1.5 eV": 0.37}, "shares_at_the_fermi_level_percent": {"Sn 5p": 49, "Tm 5d": 31, "Ni 3d": 9, "Sn 5s": 7, "the rest": 4}, "states_at_the_fermi_level_per_eV_per_atom_of_its_element": {"Tm 5d": 0.44, "Ni 3d": 0.24, "Sn 5s": 0.033, "Sn 5p": 0.23}}, "ground_state": {"method": "r²SCAN", "program": "our DFT code", "energy_above_hull_meV_per_atom": 0, "magnetic_order_without_4f_moments": "none"}, "notes_on_the_results": {"notes": ["Within 1.5 eV of the Fermi level the density of states, per eV and atom and averaged over about 0.1 eV, is highest (0.89) at the lower end of that range. Within 1.5 eV of the Fermi level it is lowest (0.28) at +0.75 eV."]}, "run_times": {"this_property": ["Our DFT code, r²SCAN single point with density of states (9 atoms, 648 k-points, 3,840-point k-mesh for the density of states): 51 s on 16 vCPUs (AMD EPYC)."]}}